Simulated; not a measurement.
{"title": "Hf dissolved in TiB₂", "series": ["Guests in TiB₂, on the Ti site", "Hf in conducting borides, oxides and phosphides, on a metal's site"], "method": "Plane-wave PAW DFT in our DFT code, in a neutral periodic cell of the ideal crystal, of fixed size, at 0 K, with no zero-point energy or spin–orbit coupling. The learned potential PET-OMat-S 1.0 proposed starting structures, and gives none of the values. r²SCAN relaxed them with quicker settings: a 2×2×2 k-mesh, a smearing of 0.2 eV, coarser grids, larger cores for a host's late metals, and plane waves that fade out around 390 eV. r²SCAN's energies are single points at those structures, on a 6×6×5 mesh (interpolated from a coarser one) with that cutoff at 390 eV and a search for lower electronic and magnetic states, and are extrapolated from a smearing of 0.1 eV to none. PBEsol, RPBE and optB86b-vdW gave single points on the coarse mesh, with spin only where r²SCAN has moments and with those structures stretched to each one's own lattice, and take r²SCAN's correction for the mesh.", "definitions": "A solution energy is that of putting one guest atom in the crystal, and is positive where that costs energy. The guest comes from hexagonal close-packed Hf. A removed host atom goes to a reservoir at either of two limits. Each is where the host meets that pure element (hexagonal close-packed Ti; α-rhombohedral B) or, if that comes first, where the other element's vacancies cost nothing. Each method has its own limits, which are named as in r²SCAN. These are outer bounds, which ignore antisites, the host's other compounds and any that the guest would form. A relaxation volume is by how much the defect would swell the crystal at a fixed shape (which the bulk modulus also assumes), from the cell's pressure. The strain energy is roughly what that swelling would take off the solution energy, and hasn't been taken off. A route's highest saddle includes the making of any vacancy, and so is its activation energy in equilibrium, along its easiest direction. Routes and sites that aren't listed aren't compared, and may be lower.", "known_errors": "These solution energies haven't been checked against measurements. In compounds, activation energies were on average 51% off the measured ones, and 9 of 10 were too high. That misses our mark for the values. In tests, a final mesh 1.6 times as dense moved 9 solution energies by 0.03 eV on average (0.9% of their size, and 0.06 eV at most). Cells of twice the size moved 15 solution energies by 0.05 eV on average (1.4% of their size, and 0.19 eV at most). VASP in our DFT code's place moved 9 solution energies by 0.01 eV on average (0.3% of their size, and 0.03 eV at most).", "doubts": ["Some of these results are doubtful; see the notes after them."], "host": {"name": "TiB₂", "structure": "AlB₂ type", "space_group": "P6/mmm (191)", "r²SCAN lattice constants, Å": [3.025, 3.025, 3.222], "r²SCAN bulk modulus, GPa": 263, "supercell": "192 sites, at least 12.1 Å from their images", "formation energy, eV per atom": {"r²SCAN": -1.12, "PBEsol": -1.13, "RPBE": -1.04, "optB86b-vdW": -1.1}, "r²SCAN mean Bader charges, e": {"Ti": 1.54, "B": -0.77}, "r²SCAN chemical potentials, in eV from the pure elements'": {"Ti-rich": {"Ti": 0.0, "B": -1.68}, "B-rich": {"Ti": -3.36, "B": 0.0}}}, "sites": {"on the Ti site": {"solution energy, eV": {"against pure Ti": {"r²SCAN": 0.49, "PBEsol": 0.5, "RPBE": 0.5, "optB86b-vdW": 0.51}, "Ti-rich": {"r²SCAN": 0.49, "PBEsol": 0.5, "RPBE": 0.5, "optB86b-vdW": 0.51}, "B-rich": {"r²SCAN": -2.87, "PBEsol": -2.88, "RPBE": -2.61, "optB86b-vdW": -2.78}}, "agreement": "r²SCAN, PBEsol, RPBE and optB86b-vdW put its value against pure Ti from 0.49 to 0.51 eV, a spread of 4% of r²SCAN's value.", "in r²SCAN": {"guest's nearest atoms' distances, Å": {"B": [2.41, 2.41, 2.41, 2.41, 2.41, 2.41, 2.41, 2.41, 2.41, 2.41, 2.41, 2.41], "Ti": [3.03, 3.03, 3.03, 3.03, 3.03, 3.03]}, "guest's Bader charge, e": 1.7, "guest's Bader volume, Å³": 10.7, "guest's moment, μB": 0.0, "relaxation volume, Å³": 4.5, "those distances in the perfect crystal, Å": {"B": [2.38, 2.38, 2.38, 2.38, 2.38, 2.38, 2.38, 2.38, 2.38, 2.38, 2.38, 2.38], "Ti": [3.02, 3.02, 3.02, 3.02, 3.02, 3.02]}, "guest's distance from the site, Å": 0.0, "largest move of a host atom, Å": 0.04, "strain energy of the fixed cell, eV": 0.01, "atoms around the guest (x y z from it, Å)": "B 0.00 -1.76 1.64; B 1.53 -0.88 1.64; B -1.53 0.88 1.64; B 0.00 1.76 1.64; B -1.53 -0.88 1.64; B -1.53 0.88 -1.64; B 0.00 -1.76 -1.64; B 1.53 -0.88 -1.64; B 1.53 0.88 1.64; B 0.00 1.76 -1.64; B -1.53 -0.88 -1.64; B 1.53 0.88 -1.64; Ti -1.52 -2.63 0.00; Ti -3.03 0.00 0.00; Ti 1.52 2.63 0.00; Ti 1.52 -2.63 0.00; Ti -1.52 2.63 0.00; Ti 3.03 0.00 0.00; Ti 0.00 0.00 3.24; Ti 0.00 0.00 -3.24"}}}, "compared": {"Ti-rich": {"each route's highest saddle over the guest on its lowest site, eV": {"by Ti vacancies": {"r²SCAN": 11.8, "PBEsol": 12.28, "RPBE": 11.22, "optB86b-vdW": 11.72}}}, "B-rich": {"each route's highest saddle over the guest on its lowest site, eV": {"by Ti vacancies": {"r²SCAN": 8.43, "PBEsol": 8.89, "RPBE": 8.11, "optB86b-vdW": 8.43}}}}, "notes_on_the_results": {"doubts": ["The route by Ti vacancies has doubts, which its own record lists."]}, "run_times": ["r²SCAN relaxation of the perfect supercell, in our DFT code (192 atoms): 76 s on 16 vCPUs (AMD EPYC).", "r²SCAN single points at the full cutoff, on the fine mesh with a search for lower electronic states, and on the coarse mesh, in our DFT code (192 atoms): 831 s on 16 vCPUs (Intel Xeon).", "single points in PBEsol, RPBE, optB86b-vdW, in our DFT code (192 atoms): 170 s on 8 vCPUs (AMD EPYC).", "relaxations of a reference crystal or molecule in each functional, in our DFT code, 8 runs (2 to 36 atoms): 6 to 49 s each on 8 vCPUs (AMD EPYC).", "a search for single sites' forms with the learned potential PET-OMat-S 1.0, which only proposes structures (192 atoms): 193 s on 4 vCPUs (AMD EPYC).", "r²SCAN relaxations of one site, in our DFT code (192 atoms): 98 s on 8 vCPUs (AMD EPYC 9755).", "r²SCAN single points at the full cutoff, on the fine mesh with a search for lower electronic states, and on the coarse mesh, in our DFT code (192 atoms): 43 s on one H100.", "single points in PBEsol, RPBE, optB86b-vdW, in our DFT code (192 atoms): 10 s on one H100."]}